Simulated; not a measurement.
{"formula": "BiHfS3", "space_group": "Pnma", "property": "relaxed structure and formation energy", "method": {"name": "r²SCAN+rVV10", "program": "dft"}, "notes": ["The hull is built from a list of measured and predicted phases of these elements, in the same method. Most of those were relaxed by a learned potential and then loosely by DFT, which in a few left the potential's cell as it was.", "In our tests the cohesive energies of 22 transition metals missed by 0.4 eV per atom on average, and a compound carries its elements' errors in proportion.", "Without spin–orbit coupling, which lowers free atoms of Tl, Pb, Bi and Po, the cohesive energy is too high.", "The states at the Fermi level are averaged over about 0.1 eV.", "A label such as S1 counts that element's sites, in the structure's order.", "Our list of phases has no other structure of this formula, so none was compared."], "structure": {"cell": {"a": 9.417, "b": 3.619, "c": 16.26}, "sites": [["Bi", "4c", 0.2271, 0.25, 0.2401], ["Hf", "4c", 0.0801, 0.25, 0.9083], ["S", "4c", 0.016, 0.25, 0.7577], ["S", "4c", 0.1085, 0.25, 0.0666], ["S", "4c", 0.2302, 0.25, 0.4014]], "relaxed_in": "r²SCAN+rVV10", "before_relaxation": {"source": "a calculated one from the Alexandria database", "space_group": "Pnma", "cell": {"a": 9.444, "b": 3.662, "c": 16.303}, "sites": [["Bi", "4c", 0.2109, 0.25, 0.2462], ["Hf", "4c", 0.0869, 0.25, 0.9106], ["S", "4c", 0.0336, 0.25, 0.7577], ["S", "4c", 0.1029, 0.25, 0.0696], ["S", "4c", 0.2237, 0.25, 0.4083]]}}, "values": {"formation_energy_eV_per_atom": -1.089, "energy_above_hull_meV_per_atom": 146, "cohesive_energy_eV_per_atom": 4.78, "band_gap_eV": 0.0, "states_at_fermi_level_per_eV_per_atom": 0.27, "unenhanced_sommerfeld_coefficient_mJ_per_K2_per_mol_of_atoms": 0.64, "density_g_per_cm3": 5.8, "volume_Å3_per_atom": 27.71, "magnetic_order": "none", "formation_energy_with_spin_orbit_eV_per_atom": -1.064, "band_gap_with_spin_orbit_eV": 0.0, "states_at_fermi_level_with_spin_orbit_per_eV_per_atom": 0.33, "dimensions_of_bonding": 3, "is_polar": false, "nearest_neighbours_Å": {"Hf–S": 2.52, "Bi–S": 2.62}, "neighbours": {"Bi": "6 S (1 at 2.62, 2 at 2.92 and 3 at 3.03 Å)", "Hf": "6 S at 2.52 to 2.59 Å [HfS₆ octahedron, angles 85 to 97°]", "S1": "1 Hf at 2.52 Å and 4 Bi (2 at 2.92 and 2 at 3.03 Å)", "S2": "3 Hf (2 at 2.57 and 1 at 2.59 Å) and 1 Bi at 3.03 Å", "S3": "2 Hf at 2.54 Å and 1 Bi at 2.62 Å"}, "shortest_distances_of_other_pairs_Å": {"Bi–Bi": 3.62, "Hf–Hf": 3.62, "Bi–Hf": 3.75}, "lowest_mixture_of_other_formulas": [{"formula": "HfS2", "space_group": "P-3m1", "share_of_atoms": 0.6, "formation_energy_eV_per_atom": -1.806, "structure_is_from": "the Materials Project"}, {"formula": "Bi2S3", "space_group": "Pnma", "share_of_atoms": 0.333, "formation_energy_eV_per_atom": -0.454, "structure_is_from": "the Materials Project"}, {"formula": "Bi", "share_of_atoms": 0.067}], "energy_above_that_mixture_meV_per_atom": 146}, "notes_on_the_results": {"notes": ["DFT reaches this structure both by itself and after a learned potential has taken the relaxation's first steps. No distortion of lower symmetry was looked for, except any that an order of spins or orbitals brings, so the crystal may be unstable against one.", "The values with spin–orbit coupling rest on a further run, with no atom moved. All the others leave it out. In our tests on four compounds of Pb, formation energies lay 0.12 eV per atom below measured enthalpies on average without the coupling, and 0.03 below with it. The coupling's change in the states at the Fermi level is only rough, above all near a band's edge, since its tetrahedra aren't corrected for the bands' curvature.", "Through its 6 S, Bi shares edges with 4 Bi and 4 Hf, and corners with 4 Bi (Bi–S–Bi 175°) and 1 Hf. Through its 6 S, Hf shares edges with 4 Bi and 4 Hf, and a corner with 1 Bi.", "The formation energy is relative to rhombohedral Bi, hcp Hf and orthorhombic S₈.", "No lower state came from starting with parallel or opposed spins.", "Its electrons could fill whole bands, but these overlap the next by at least 1.39 eV."], "on_the_method": {"known_error": "On compounds with a large volume per atom in our tests, it missed measured formation enthalpies by 0.06 eV per atom and volumes by 1.7% on average. Its competing phases and elements may have used any of our builds. Put on one zero, their energies agreed within 0.13 meV per atom in nine of ten, but about one magnetic run in fifty ended in another state."}}, "run_times": {"relaxation_and_ground_state": ["The learned potential PET-MAD, first guess at the structure, which DFT may not use (20 atoms): 28 s on 4 vCPUs (Intel Xeon).", "r²SCAN+rVV10 single point, 2 runs (20 atoms, 20 k-points, spin-polarised): 39 to 43 s each on 4 vCPUs (Intel Xeon).", "r²SCAN+rVV10 single point, 10 runs: from 11 s (20 atoms, 72 k-points, spin-polarised, light settings) to 44 s (40 atoms, 36 k-points, spin-polarised, light settings) on 16 vCPUs, summing to 4.2 min.", "r²SCAN+rVV10 relaxation, 2 runs (20 atoms, 8 steps): 37 s (36 k-points) and 49 s (80 k-points) on 16 vCPUs (Intel Xeon).", "r²SCAN+rVV10 single point with band energies (20 atoms, 96 k-points, bands at 108 k-points): 34 s on 16 vCPUs (Intel Xeon).", "r²SCAN+rVV10 single point with density of states (20 atoms, 32 k-points, 256-point k-mesh for the density of states): 25 s on 16 vCPUs (Intel Xeon).", "r²SCAN+rVV10+SOC single point with density of states (20 atoms, 32 k-points, 256-point k-mesh for the density of states): 56 s on 16 vCPUs (Intel Xeon).", "Together these used 2.1 vCPU-hours."]}}